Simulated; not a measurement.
{"formula": "KCeSiS4", "space_group": "P2_1", "property": "relaxed structure and formation energy", "method": {"name": "r²SCAN+rVV10", "program": "dft", "known_error": "On compounds with a large volume per atom in our tests, it missed measured formation enthalpies by 0.06 eV per atom and volumes by 1.7% on average."}, "notes": ["A learned potential took the relaxation's first steps, and DFT finished it. No distortion of lower symmetry was looked for, except any that an order of spins or orbitals brings, so the crystal may be unstable against one.", "The hull is built from a list of measured and predicted phases of these elements, in the same method. Most of those were relaxed by a learned potential and then loosely by DFT, which in a few left the potential's cell as it was.", "A label such as S1 counts that element's sites, in the structure's order.", "The formation energy is relative to bcc K, fcc Ce, diamond Si and orthorhombic S₈.", "r²SCAN leaves the 4f electron of trivalent Ce at the Fermi level, which can make an insulator a metal. A partly filled 4f shell has several states in r²SCAN, and a calculation can end in one that is up to 0.1 eV per atom above the lowest.", "r²SCAN+rVV10 can choose the wrong magnetic order, or give one to a crystal that really has none.", "The moment on Ce is the spin alone, without the orbital moment, which opposes the spin and is usually larger."], "caution": "Some of these results are doubtful; see the notes after them.", "structure": {"cell": {"a": 6.536, "b": 6.608, "c": 8.562, "beta": 107.62}, "sites": [["K", "2a", 0.2253, 0, 0.4328], ["Ce", "2a", 0.2663, 0.0172, 0.9456], ["Si", "2a", 0.2876, 0.4887, 0.1874], ["S", "2a", 0.0935, 0.4893, 0.3429], ["S", "2a", 0.1003, 0.4556, 0.9366], ["S", "2a", 0.4829, 0.7516, 0.2205], ["S", "2a", 0.4852, 0.7495, 0.7659]], "relaxed_in": "r²SCAN+rVV10", "before_relaxation": {"source": "a calculated one from the Materials Project", "space_group": "P2_1", "cell": {"a": 6.583, "b": 6.672, "c": 8.665, "beta": 107.24}, "sites": [["K", "2a", 0.2259, 0, 0.4329], ["Ce", "2a", 0.2666, 0.0203, 0.9457], ["Si", "2a", 0.2847, 0.4876, 0.1835], ["S", "2a", 0.0909, 0.4884, 0.3373], ["S", "2a", 0.0985, 0.4495, 0.9379], ["S", "2a", 0.4755, 0.7498, 0.2143], ["S", "2a", 0.488, 0.7526, 0.7691]]}}, "values": {"formation_energy_eV_per_atom": -1.658, "energy_above_hull_meV_per_atom": 0, "cohesive_energy_eV_per_atom": 4.86, "band_gap_eV": 0.95, "gap_is_direct": true, "least_direct_gap_eV": 0.95, "density_g_per_cm3": 3.16, "volume_Å3_per_atom": 25.18, "magnetic_order": "ferromagnetic", "kind_of_order_is_decided_in_this_method": false, "net_moment_μB_per_formula_unit": 1.0, "dimensions_of_bonding": 3, "is_polar": true, "nearest_neighbours_Å": {"Si–S": 2.1, "Ce–S": 2.85, "K–S": 3.23}, "neighbours": {"K": "8 S at 3.23 to 3.51 Å", "Ce": "9 S (7 at 2.85 to 3.09 and 2 at 3.86 to 3.97 Å) and 3 Si (1 at 3.44, 1 at 3.46 and 1 at 3.72 Å)", "Si": "4 S (1 at 2.10, 2 at 2.12 and 1 at 2.14 Å) [SiS₄ tetrahedron, angles 103 to 114°]", "S1": "1 Si at 2.10 Å, 1 Ce at 2.85 Å and 3 K (1 at 3.23, 1 at 3.37 and 1 at 3.51 Å)", "S2": "1 Si at 2.14 Å, 4 Ce (2 at 2.90 to 3.09 and 2 at 3.86 to 3.97 Å) and 1 K at 3.25 Å", "S3 and S4": "1 Si at 2.12 Å, 2 Ce at 2.92 to 2.98 Å and 2 K at 3.27 to 3.43 Å"}, "shortest_distances_of_other_pairs_Å": {"K–Si": 3.8}, "lowest_mixture_of_other_formulas": [{"formula": "K2Si2S5", "space_group": "C2/c", "share_of_atoms": 0.643, "formation_energy_eV_per_atom": -1.167, "structure_is_from": "OQMD"}, {"formula": "Ce2S3", "space_group": "Pnma", "share_of_atoms": 0.357, "formation_energy_eV_per_atom": -2.417, "structure_is_from": "the Materials Project"}], "energy_above_that_mixture_meV_per_atom": -44}, "measured": ["Measured: band gap 2.68 eV (powder, diffuse reflectance).", "Measured: density 3.176 g/cm³ (monoclinic, single crystal, from X-ray cell).", "Measured on KCeSiS4 (P21/m): volume 25.07 Å³/atom (diffraction)."], "notes_on_the_results": {"notes": ["Through its 9 S, Ce shares faces with 2 Ce and 1 Si, edges with 2 Ce and 3 Si, and corners with 4 Ce. Through its 4 S, Si shares a face with 1 Ce, and edges with 3 Ce. That count leaves out K.", "Another structure of this formula, a measured one (COD 1531333) in space group P2_1/m, lies 2 meV per atom above the crystal, which counts as a tie, and has nearly the same volume.", "The magnetic order is undecided, since the lowest states are too close to rank with confidence.", "The gap depends on the order: in r²SCAN+rVV10 and on the same k-points, another state, with opposed spins and no net moment, has a gap that is 0.06 eV wider.", "The band gap is direct, at a point near k = (0.11, 0, −0.06). Both edges of the gap belong to the majority spin. The valence bands are as high at the zone-boundary point k = (0.5, 0, −0.5), to within 0.01 eV. The conduction bands are as low at Γ, to within 0.01 eV. Here k is in the reciprocal axes of the conventional cell.", "Beside the open 4f shell of trivalent Ce, the gap in r²SCAN+rVV10 usually opens at the 4f levels, and one of this size was typically a third of HSE06's in our tests."]}, "run_times": {"relaxation_and_ground_state": ["The learned potential PET-MAD, first guess at the structure, which DFT may not use (14 atoms): 14 s on 4 vCPUs (AMD EPYC).", "r²SCAN+rVV10 single point, 2 runs (14 atoms): 34 s (36 k-points, light settings) and 7.0 min (24 k-points, spin-polarised) on 4 vCPUs (AMD EPYC).", "r²SCAN+rVV10 single point, 16 runs (spin-polarised): from 25 s (14 atoms, 40 k-points, light settings) to 7.6 min (28 atoms, 20 k-points, light settings) on 16 vCPUs (AMD EPYC), summing to 43 min.", "r²SCAN+rVV10 single point, 2 runs (28 atoms, spin-polarised): 11 min (60 k-points) and 11 min (63 k-points) on 32 vCPUs (AMD EPYC).", "r²SCAN+rVV10 relaxation, with its SCF unconverged (14 atoms, 60 k-points, spin-polarised): 2.6 min on 16 vCPUs (AMD EPYC).", "r²SCAN+rVV10 relaxation (14 atoms, 60 k-points, spin-polarised, 10 steps): 11 min on 16 vCPUs (AMD EPYC).", "r²SCAN+rVV10 single point, with its SCF unconverged (28 atoms, 63 k-points, spin-polarised): 9.1 min on 16 vCPUs (AMD EPYC).", "r²SCAN+rVV10 single point with band energies, 2 runs (14 atoms, 126 k-points, spin-polarised): 4.1 min (bands at 42 k-points) and 4.8 min (bands at 130 k-points) on 16 vCPUs (AMD EPYC).", "Together these used 32 vCPU-hours."]}}